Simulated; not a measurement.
{"formula": "NH4ScAs2O7", "space_group": "P2_1/c", "property": "point defect", "of": {"defect": "Si on As's site", "site": ["As", "4e", 0.1321, 0.5937, 0.8298]}, "method": {"name": "r²SCAN supercell at one k-point, searched from several starting structures in PBEsol, corrected for its size, and set against HSE06's band edges", "program": "VASP 6.6.1, with our DFT code for the band edges and the permittivity, and pydefect 0.10.1 for the correction", "known_error": "Twenty-four acceptors' levels were 0.26 eV from measured ones on average, and mostly too deep; formation energies were 0.5 eV off for Schottky and Frenkel pairs, nearly all in halides, and a like calculation of neutral oxygen vacancies was 0.8 eV off."}, "notes": ["The remaining notes are on the crystal's structure and ground state.", "The gap in r²SCAN is typically 20 to 30% too narrow, by our tests."], "caution": "Some of these results are doubtful; see the notes after them.", "structure": {"cell": {"a": 7.826, "b": 10.795, "c": 8.851, "beta": 107.8}, "sites": [["N", "4e", 0.1793, 0.1552, 0.0542], ["H", "4e", 0.1075, 0.1221, 0.1264], ["H", "4e", 0.0989, 0.2122, -0.0314], ["H", "4e", 0.2113, 0.08, -0.0023], ["H", "4e", 0.2967, 0.1964, 0.1214], ["Sc", "4e", 0.238, 0.6055, 0.2591], ["As", "4e", 0.1321, 0.5937, 0.8298], ["As", "4e", 0.4411, 0.6332, 0.6915], ["O", "4e", 0.0054, 0.5153, 0.2749], ["O", "4e", 0.0822, 0.7315, 0.741], ["O", "4e", 0.1467, 0.5964, 0.019], ["O", "4e", 0.306, 0.6121, 0.5075], ["O", "4e", 0.3435, 0.5493, 0.8156], ["O", "4e", 0.3582, 0.0691, 0.776], ["O", "4e", 0.4591, 0.7199, 0.2565]], "relaxed_in": "r²SCAN", "starting_structure": "a measured one from the Crystallography Open Database"}, "values": {"host_band_gap_eV": 5.89, "stable_charges": [1, 0, -1], "transition_levels": [{"charges": "+1/0", "above_valence_band_eV": 0.25, "below_conduction_band_eV": 5.64}, {"charges": "0/-1", "above_valence_band_eV": 1.57, "below_conduction_band_eV": 4.32}], "formation_energy_with_fermi_level_at_valence_band_top_eV": {"+1": 2.05, "0": 2.3, "-1": 3.87}, "formation_energy_with_fermi_level_in_mid_gap_eV": 0.92, "growth_for_these_energies": {"chemical_potentials_from_elements_at_0_K_eV": {"Si": -5.23, "As": -0.19}, "in_equilibrium_with": ["the phases into which the crystal would decompose, in its place", "solid As₂O₃ from the Materials Project", "solid H₂O from the Materials Project", "solid Sc(OH)₃ from the Materials Project", "solid ScAsO₄·H₂O (structure by analogy)", "solid Sc₂Si₂O₇ from the Materials Project"]}, "unpaired_electrons": {"+1": 0, "0": 1, "-1": 0}, "capture_of_a_carrier": {"charge_before": 0, "captures": "electron", "zero_phonon_line_eV": 4.32, "relaxation_energy_eV": 1.26, "mean_phonon_energy_meV": 77, "huang_rhys_factor": null, "classical_barrier_to_nonradiative_capture_eV": 1.85, "emission_peak_if_radiative_eV": 3.05, "emission_width_at_300_K_eV": 0.77}}, "ground_state": {"method": "r²SCAN", "program": "our DFT code", "energy_above_hull_meV_per_atom": 20, "magnetic_order": "none"}, "notes_on_the_results": {"notes": ["The perfect crystal gains by a distortion that a defect or a carrier set off in another calculation, so it is probably unstable at 0 K, and these numbers are for the undistorted form.", "Charges from +1 to −1 were calculated, in a supercell of 120 atoms whose images lie 9.9 Å apart. There, at one mean-value k-point, away from Γ, VASP relaxed ten defect structures with PBEsol, and then, with r²SCAN, the best at each charge that the defect held. A relaxation stops, often at its first step in the second functional, once it is predicted to gain under 4 meV more in the first or 8 meV in the second, and that gain is counted. One that runs out of steps may have up to 50 meV left. The size correction (after Kumagai and Oba) uses a static permittivity of 7.8 to 8.7 by axis. Of two sites it is on the one that is lowest at a charge of −1, by 0.05 eV in PBEsol. Its other charges were started only there, and on another site its levels may differ.", "Aligned by the mean electrostatic potential, HSE06's valence-band top lies 0.80 eV below r²SCAN's, and its conduction-band bottom 0.44 eV above r²SCAN's, whose gap is 4.64 eV with the supercell's settings. Unless it is said below, a deep level stays put while those edges move, so its depth changes by that edge's shift.", "At a charge of −1, it has 4 O at 1.59 to 1.70 Å, where As had 4 O at 1.64 to 1.76 Å. At a charge of 0, with one unpaired electron and 81% of the atoms' spin on two O, it has 4 O at 1.60 to 1.67 Å, where As had 4 O at 1.64 to 1.76 Å. At a charge of +1, it has 4 O at 1.55 to 1.68 Å, where As had 4 O at 1.64 to 1.76 Å, and lies 0.4 Å off the site, and one O atom has moved 0.8 Å off its site, and two O have formed a bond of 1.57 Å.", "By these energies the crystal can't form from H₂, N₂ and O₂ at 1000 K and 1 bar (−0.71 eV for H, −1.03 eV for N and −1.10 eV for O), so, of the growths that its competing phases allow, the one that needs the least of those gases is taken, whether or not it is the best. These energies put the crystal 19 meV per atom above its competing phases of other formulas, which is within the functional's error, so it is taken as level with them, which narrows the chemical potentials' range or fixes them.", "At a charge of 0 the defect can capture an electron from the conduction-band bottom, which frees 4.32 eV. The atoms then move, by 4.1 amu^½ Å in mass-weighted distance, and give 1.26 eV to phonons, so the emission peaks at 3.05 eV. Of that relaxation, 0.39 eV is the correction for the cell's size, mostly for the ions' polarisation beyond it. The motion and its forces are only those within the cell. By the forces that set off that motion, the phonons' mean energy is 77 meV, and so the Huang–Rhys factor is 16. That makes the band 0.74 eV wide at half its height in the cold, and 0.77 eV at 300 K. The two states' parabolas cross 1.8 eV up, which is the classical barrier to capture without light. Any error in HSE06's gap passes into these energies. Stiff modes rule the phonons' mean energy, and far softer ones the atoms' motion, so that Huang–Rhys factor can't be trusted. The electron is taken from its band's edge, though by this method it first traps itself in this crystal, by 1.48 eV, which would lower the zero-phonon line by as much. In our tests in GaN, this method's emission peaks were 0.15 to 0.9 eV too low.", "With the Fermi level less than 2.02 eV below the conduction-band bottom its energy is below zero, so it would form until it had pushed the Fermi level back.", "The level (+1/0) lies inside r²SCAN's own valence band, and would leave the gap if it moved with that edge to HSE06's. By this method, the last hole at a charge of +1 is bound hardly more deeply, if at all, than one that traps itself in the perfect crystal, which gains 0.95 eV with its self-interaction avoided. So it may belong or pass to the host, and that charge may not be stable. This Si has no valence electron left to give once the defect's charge is −1, so at +1 the further holes are on the host's atoms. Only the nearest neighbours are listed, so longer bonds may be left out. HSE06 often makes so wide a gap too narrow, by a few tenths of an eV or, in the widest, by over 2 eV, so levels may lie further from one edge or both than is given, and one just inside the true gap may be missed. The edges' error also passes into the formation energies of charged states, and of those with a shallow or localised carrier.", "The remaining notes are on the crystal's structure and ground state.", "Learned potentials relaxed some other structures of this formula and put them higher, and DFT didn't calculate them, so one may still be lower."]}, "run_times": {"this_property": ["Our DFT code, r²SCAN single point, 2 runs (60 atoms): 6 s (16 k-points) and 25 s (60 k-points) on 16 vCPUs.", "Our DFT code, HSE06 single point (60 atoms, 8 k-points): 3.4 min on 32 vCPUs (Intel Xeon).", "Our DFT code, r²SCAN single point with band energies (60 atoms, 36 k-points, bands at 4 k-points): 23 s on 16 vCPUs (Intel Xeon).", "Our DFT code, r²SCAN DFPT Γ-point phonons, permittivity and Born charges with their ground state (60 atoms, 16 k-points, further k-points of its own for the field's response): 6.0 min on 16 vCPUs (Intel Xeon).", "pydefect, finite-size charge corrections, 11 runs: 2 to 4 s each on 4 vCPUs (Intel Xeon), summing to 27 s.", "Its runs, timed or not, include those on the perfect crystal, and any on an element, but not those behind its hull of competing phases."]}}